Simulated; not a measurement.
{"formula": "Ba6Au2HI3", "space_group": "C2/m", "property": "Mössbauer parameters", "of": {"nucleus": "197Au"}, "method": {"name": "r²SCAN+rVV10", "program": "dft", "known_error": "Those of linear gold(I) were 11 to 38% too small, and those of square-planar gold(III) up to 1.9 mm/s off, most of all where the measured one is near zero."}, "notes": ["Spin–orbit coupling is left out, which can move the gradients at and beside Au and I. In our tests it moved some heavy elements' by next to nothing, and Bi's in Bi₂Se₃ by over half.", "The line was fitted to shifts from −1.47 to +2.45 mm/s, so one outside that range may be further off."], "caution": "The crystal's structure or ground state is in some doubt; see the notes after the results.", "values": {"sites": {"Au": {"isomer_shift_mm_per_s": null, "quadrupole_splitting_mm_per_s": -0.28, "Vzz_1e21_V_per_m2": -2.62, "asymmetry": 0.15, "Vzz_axis": "at 54° to its shortest bond (to Ba)"}}}, "structure": {"cell": {"a": 7.866, "b": 13.619, "c": 9.068, "beta": 106.78}, "sites": [["Ba", "4i", 0.2555, 0, 0.7935], ["Ba", "8j", 0.23, 0.1618, 0.2044], ["Au", "4g", 0, 0.3337, 0], ["H", "2a", 0, 0, 0], ["I", "2d", 0, 0.5, 0.5], ["I", "4h", 0, 0.1693, 0.5]], "relaxed_in": "r²SCAN+rVV10", "starting_structure": "a calculated one from the Alexandria database"}, "ground_state": {"method": "r²SCAN+rVV10", "program": "dft", "energy_above_hull_meV_per_atom": 44, "magnetic_order": "none"}, "notes_on_the_results": {"notes": ["The parameters are for atoms at rest. Velocities are for the γ ray of 77.3 keV. The splitting has the sign of eQVzz, for the ground level's tabulated quadrupole moment Q of +547 mb (Stone, IAEA, INDC(NDS)-0833, 2021).", "At Au the isomer shift comes out as +8.39 mm/s.", "At Au, a coarser mesh of k-points changes the quadrupole splitting by 0.03 mm/s.", "By Löwdin's projections in the DFT code, Au's d orbitals hold 9.64 electrons, and dxy + dx²−y² − (dxz + dyz)/2 − dz² is −0.01, with z along the axis of Vzz. These counts move charge from anions to cations, so they compare only between sites with like neighbours, and to about 0.03 electron. A positive imbalance makes Vzz more positive, but uneven p orbitals, which aren't counted, often outweigh it.", "The isomer shift is against a source in Pt, from the density at the nucleus by a straight line that is fitted to the measured shifts of 12 sites. It misses those by nearly a fifth of their range, so the shift isn't given as a value.", "The remaining notes are on the crystal's structure and ground state.", "The ground state's bands, in r²SCAN+rVV10, touch or overlap only slightly, and that functional can close a real gap."]}, "run_times": {"this_property": ["r²SCAN+rVV10 single point with electric field gradients (12 atoms, 448 k-points): 37 s on 16 vCPUs (Intel Xeon).", "r²SCAN+rVV10 single point with electric field gradients on a coarser k-mesh as a check (12 atoms, 192 k-points): 70 s on 4 vCPUs (Intel Xeon).", "r²SCAN+rVV10 single point (12 atoms, 192 k-points): 33 s on 16 vCPUs (Intel Xeon).", "Together these used 23 vCPU-minutes."]}}